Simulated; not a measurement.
{"property": "capture of carriers at a defect's level", "host": "β-Ga₂O₃", "formula": "Ga2O3", "space_group": "C2/m", "defect": "C on a site of O next to N on a site of O", "symbol": "C_O–N_O", "level": "(+3/+2)", "lies_on": "site 1 of O's 3 kinds (3 Ga at a mean 1.91 Å in the crystal) and site 1 of O's 3 kinds (3 Ga at a mean 1.91 Å in the crystal)", "method": "Every value is calculated by DFT, and not measured, in our plane-wave PAW DFT code. Each is under its method's name: the screened hybrid HSE06; DD-r²SCAN, which is r²SCAN with a share of 1/ε∞ = 0.265 of unscreened exact exchange; the middle-range hybrid HISS; or plain r²SCAN, whose gap is too narrow. The cell has 170 sites, on r²SCAN's lattice, with one mean-value k-point and smooth cutoffs centred on 510 eV (HSE06 and HISS) and 540 eV (DD-r²SCAN and r²SCAN). Each charge's start came from a search of many sites, shapes and spins in r²SCAN and HSE06, on an earlier build. HSE06 relaxed those starts. To find two states that a downhill path joins, one charge's structure is then given the other charge and relaxed. Each method relaxed both states at those spins, and followed each along the line through the minima, with closed shells kept unpolarised. Lower electronic states were searched for at both minima's structures, and not at the other points. The points take a looser SCF tolerance than the default, which moved a test's energy by under 0.2 meV. Where the carrier leaves its orbital on the defect, the difference of the two curves is extended as a straight line. Levels have Kumagai and Oba's correction (Phys. Rev. B 89, 195205), and count from that method's own band edges. The ions beyond the cell are added, as a second vibration that a point charge displaces, to the relaxation energies, Huang–Rhys factors, light, barriers and cross-sections. Cross-sections follow Alkauskas, Yan and Van de Walle (Phys. Rev. B 90, 075202), on each method's anharmonic curves. All take HSE06's electron–phonon coupling with the bands within 26 meV of the edge, uncorrected for the cell's charge, and a point charge's Sommerfeld factor at HSE06's harmonic mean mass. That analysis is by our own code. There is no spin–orbit coupling, dispersion term, vibrational entropy or narrowing of the gap by vibrations.", "lab_check": {"result": "This kind missed most of the marks that were set before it was compared with measurements. Only its levels passed. The figures are HSE06's, mostly for Si, Ge and GaN, and no gate oxide or silicon nitride was checked.", "levels": "Passed in HSE06 and DD-r²SCAN, and missed in the other two. 55 of 57 were found, and missed by 0.13 eV on average (10% of the gap), and by up to 0.67. DD-r²SCAN's missed by 0.13, HISS's by 0.18 and r²SCAN's by 0.28. Differences within a host missed by 0.14 eV, which is 90% of their mean size, though those over 0.2 eV had the right sign in 93% of pairs. The only three in oxides (Ga₂O₃ and ZnO) were all about 0.4 eV too shallow (34 to 71% of their depth). HSE06's gaps of GaN and AlN are 8% too narrow, and the other hybrids' 5 to 16% too wide. Oxides' gaps may be further off.", "relaxation_energies": "Missed. 20 were too large by 0.17 eV on average (53% of the measured mean), as an offset and not a factor, and the other hybrids' were larger still. In GaN about 0.07 eV of that comes from how the measured ones are defined. Changes within a host were good to 28%, and those over 0.1 eV had the right sign in 96% of pairs. Ten phonon energies were 37% too low, largely as they leave out the ions beyond the cell.", "light": "Missed. All 16 energies were too low, by 0.45 eV on average (17%; DD-r²SCAN's missed by 12% and HISS's by 11%) and by up to 1.3 in ZnO, though changes over 0.2 eV within a host all had the right sign. Ten widths in GaN were within 11% on average, but their order was unreliable.", "cross_sections": "Missed badly. 30 of 44 got a value. The 16 that release under three times their relaxation energy were off by a median factor of 10, and by up to 10⁵. The other 14 were off by a median factor of about 6,000, and by up to 10¹⁰ or more, nearly all too low, as were all 7 at attractive centres.", "barriers": "Missed. The cross-sections' own had a value for only 11, which missed by 0.02 eV on average, or as much as their size. Of the 16 classical barriers on the curves, 8 were under 0.1 eV, and the rest were 0.12 to 2.3 eV. So a high barrier or a small cross-section here doesn't show that the real capture is slow."}, "known_error": "A random sample, of 69 levels of 25 defects, was repeated in HSE06 in a cell about twice as large, at one k-point. In gaps over 2 eV the levels moved by 0.3% of the gap on average, the relaxation energies by 1.5% of their mean and the barriers by 5% of theirs. In narrower gaps those were 1.3%, 7% and 27%, the last mostly in a few cases. Cross-sections typically moved under twofold, but at worst by over 10⁵ (in Ge). By the later, fuller set of those repeats, about one in nine distances between the minima, and one in seven Huang–Rhys factors, moved by 10% or more. Searching 26 crossings in all coordinates changed their barriers by about 20% of their mean, and lowered 5 by over 0.1 eV. In a small cell, VASP's HSE06 repeated 172 sums of the two relaxation energies to 0.3% of their mean in the wider gaps, and to 0.5% in the narrower. In one more it ended in another electronic state, and was 55% higher. A barrier that rests on an extended curve is rough. Searching 61 defects again, with three times the random moves, found a lower state at 7 of their 183 stable charges (4%).", "definitions": "Q is the mass-weighted distance along the straight line from the higher charge's minimum (x = 0) to the lower's (x = 1). A charge's relaxation energy is its energy at the other's structure above its own minimum. Its phonon energy is from the cell's curvature along Q about that minimum, and its Huang–Rhys factor counts the phonons in its relaxation. A barrier on the curves is the least classical energy at which the two states meet, with the carrier at its band's edge. Tunnelling or a crossing off the line can make a real activation energy far lower, and a repulsive centre's field adds to it. Marcus's is (released − λ)²/4λ, for the mean relaxation energy λ, where the two are within twofold. A capture is inverted if it releases more than the final charge's relaxation energy. Light's energies are vertical ones, between the level and that band's edge. They're given where they lie in the gap and both charges keep the carrier on the defect, and don't show that it glows. A width is at half height, for a Gaussian. It takes one vibration along the line for all those in the cell, and so is narrower than they would give wherever soft and stiff ones both take part. A cross-section is for direct capture by many phonons alone, into one final structure, and is the coefficient over √(3kT/m), with the density-of-states mass. It leaves out capture through excited or hydrogen-like states, other vibrations, Auger capture and light, so a real one can be far larger. The carrier is taken to be in its band, though many oxides trap holes by themselves. A host's atom between the sites, with an empty site beside it, has sometimes just swung aside by about 1 Å, with its bonds whole. A small v is a vacancy.", "notes_with_values_in_HSE06_unless_they_name_another_method": ["In this host HSE06 traps a hole with no defect, about 0.24 eV from its band's edge. So a defect binds one only by as much as its level is deeper than that.", "Some of these results are doubtful; see the notes after them."], "band_gap_eV": {"HSE06": 4.21, "DD-r²SCAN": 5.54, "HISS": 5.39, "r²SCAN": 3.02}, "level_above_valence_band_eV": {"HSE06": 3.01, "DD-r²SCAN": 3.69, "HISS": 3.7, "r²SCAN": 2.05}, "distance_between_the_minima_u½Å": {"HSE06": 2.79, "DD-r²SCAN": 2.9, "HISS": 3.06, "r²SCAN": 2.64}, "longest_move_of_an_atom_Å": {"HSE06": 0.21, "DD-r²SCAN": 0.23, "HISS": 0.25, "r²SCAN": 0.19}, "part_of_each_relaxation_energy_from_ions_beyond_the_cell_eV": 0.3, "states": [{"charge": 3, "net_spin_μB": 0, "structure_in_HSE06": "One C lies between the sites, with 1 N at 1.28 Å, 1 O at 1.36 Å and 1 Ga at 2.05 Å. One N lies 0.41 Å from a 3-fold site of O, with 1 C at 1.28 Å, 3 Ga at 1.96 to 2.47 Å and 1 O at 2.28 Å. A 3-fold site of O is empty, 1.77 Å from the C and 2.69 Å from the N. Those two atoms are 1.28 Å apart. Of the host's other atoms, these have drawn apart: O–Ga from 1.94 to 3.02 Å.", "relaxation_energy_eV": {"HSE06": 1.37, "DD-r²SCAN": 1.47, "HISS": 1.52, "r²SCAN": 1.27}, "phonon_energy_meV": {"HSE06": 33, "DD-r²SCAN": 34, "HISS": 33, "r²SCAN": 34}, "Huang_Rhys_factor": {"HSE06": 36.0, "DD-r²SCAN": 38.0, "HISS": 41.0, "r²SCAN": 32.0}}, {"charge": 2, "net_spin_μB": 1, "structure_in_HSE06": "One C lies between the sites, with 1 N at 1.39 Å, 1 O at 1.44 Å and 1 Ga at 2.00 Å. One N lies 0.31 Å from a 3-fold site of O, with 1 C at 1.39 Å, 3 Ga at 1.92 to 2.13 Å and 1 O at 2.36 Å. A 3-fold site of O is empty, 1.70 Å from the C and 2.80 Å from the N. Those two atoms are 1.39 Å apart. Of the host's other atoms, these have drawn apart: O–Ga from 1.94 to 2.88 Å.", "relaxation_is_a_rough_one_from_an_extended_curve_in": "HSE06 and r²SCAN", "relaxation_energy_eV": {"HSE06": 1.23, "DD-r²SCAN": 1.33, "HISS": 1.4, "r²SCAN": 1.08}, "phonon_energy_meV": {"HSE06": 36, "DD-r²SCAN": 37, "HISS": 36, "r²SCAN": 35}, "Huang_Rhys_factor": {"HSE06": 30.0, "DD-r²SCAN": 32.0, "HISS": 34.0, "r²SCAN": 26.0}}], "electron_capture": {"reaction": "C_O–N_O(+3) + e⁻ → C_O–N_O(+2)", "centre": "attractive", "energy_released_eV": {"HSE06": 1.2, "DD-r²SCAN": 1.86, "HISS": 1.69, "r²SCAN": 0.98}, "barrier_rests_on_an_extended_curve_in": "HSE06, DD-r²SCAN, HISS and r²SCAN", "barrier_on_the_curves_eV": {"HSE06": 0.0, "DD-r²SCAN": 0.08, "HISS": 0.02, "r²SCAN": 0.0}, "Marcus's_barrier_eV": {"HSE06": 0.0, "DD-r²SCAN": 0.04, "HISS": 0.01, "r²SCAN": 0.01}, "emitted_light_eV": {"DD-r²SCAN": 0.52, "HISS": 0.29}, "absorbed_light_that_frees_the_carrier_eV": {"HSE06": 2.57, "DD-r²SCAN": 3.32, "HISS": 3.21, "r²SCAN": 2.25}, "doubts_on_the_cross_section": "A value over 1.6e-13 cm² passes what s-wave scattering allows at 300 K, so it only shows that the capture is very fast.", "direct_multiphonon_cross_section_at_300_K_cm²": {"HSE06": 1.2e-12, "DD-r²SCAN": 2.1e-13, "HISS": 9e-13, "r²SCAN": 1.1e-12}, "its_range_among_the_hybrids_in_decades": 0.8, "in_HSE06": {"coupling_eV_per_u½Å": 0.078, "coupling_taken_at": "C_O–N_O(+2)", "Sommerfeld_factor_at_300_K": 23.0, "coefficient_at_300_K_cm³_per_s": 2.7e-05, "cross_section_cm²": {"150 K": 2.8e-12, "450 K": 7.1e-13}, "its_activation_energy_near_300_K_eV": -0.03}}, "hole_capture": {"reaction": "C_O–N_O(+2) + h⁺ → C_O–N_O(+3)", "centre": "repulsive", "energy_released_eV": {"HSE06": 3.01, "DD-r²SCAN": 3.69, "HISS": 3.7, "r²SCAN": 2.05}, "Marcus's_barrier_eV": {"HSE06": 0.56, "DD-r²SCAN": 0.93, "HISS": 0.86, "r²SCAN": 0.16}, "emitted_light_eV": {"HSE06": 1.64, "DD-r²SCAN": 2.22, "HISS": 2.18, "r²SCAN": 0.77}, "its_width_at_0_K_eV": {"HSE06": 0.58, "DD-r²SCAN": 0.59, "HISS": 0.59, "r²SCAN": 0.56}, "absorbed_light_that_frees_the_carrier_eV": {"DD-r²SCAN": 5.02, "HISS": 5.1}, "doubts_on_the_cross_section": "A point charge overstates the repulsion of so heavy or weakly screened a carrier.", "direct_multiphonon_cross_section_at_300_K_cm²": {"HSE06": "under 1e-24", "DD-r²SCAN": "under 1e-24", "HISS": "under 1e-24", "r²SCAN": "under 1e-24"}, "in_HSE06": {"coupling_eV_per_u½Å": 0.017, "coupling_taken_at": "C_O–N_O(+2)", "Sommerfeld_factor_at_300_K": 2.8e-09}}, "agreement_between_methods": {"the_level_lies": {"in the gap's upper half": "HSE06, DD-r²SCAN, HISS and r²SCAN"}, "the_lower_barrier_on_the_curves_is": {"the electron's": "HSE06, DD-r²SCAN, HISS and r²SCAN"}, "the_electron's_capture_is": {"not inverted": "HSE06 and r²SCAN", "inverted": "DD-r²SCAN and HISS"}, "the_hole's_capture_is": {"inverted": "HSE06, DD-r²SCAN, HISS and r²SCAN"}, "range_of_λ_among_the_hybrids_as_percent_of_its_mean": 11}, "atoms_in_HSE06": {"orbital_that_takes_the_carrier": "By Löwdin's projections at x = 0.5 and one k-point, which can make like atoms differ, it has 46% on C1 (mostly p), 13% on N1 (mostly p) and 7% on O1 (mostly p), and 2% on the half of the atoms that is furthest from the defect.", "bonds_and_near_distances_that_change_most_Å_from_+3_to_+2": ["Ga6–N1 2.467 → 2.128", "O2–Ga6 1.949 → 2.084", "Ga7–O1 2.062 → 1.939", "C1–N1 1.281 → 1.385", "O1–C1 1.357 → 1.438", "Ga4–O1 2.062 → 2.003"], "columns": "atom | place at x = 0, in Å from the defect's middle | move to x = 1, in Å | moments at x = 0 and 1, in μB | Bader charges likewise", "nearest_atoms": ["C1 | 0.14 0.42 0.24 | 0.05 -0.01 -0.09 | 0.00 0.48 | 0.99 0.36", "N1 | -1.13 0.43 0.41 | -0.02 0.14 0.06 | 0.00 0.10 | -1.53 -1.47", "O1 | 0.74 1.48 -0.37 | 0.05 0.14 0.02 | 0.00 0.10 | -1.27 -1.24", "Ga1 | -1.95 0.68 -1.35 | 0.00 -0.02 0.08 | 0.00 0.04 | 1.94 1.92", "Ga2 | 1.41 -0.76 1.33 | -0.01 0.04 -0.05 | 0.00 0.04 | 1.81 1.80", "Ga3 | -1.77 -0.93 1.80 | 0.02 0.05 -0.03 | 0.00 0.01 | 2.02 2.01", "Ga4 | 1.47 0.74 -2.15 | -0.07 -0.01 0.11 | 0.00 0.05 | 2.01 2.00", "Ga5 | 1.41 -2.58 -2.03 | -0.01 0.02 0.01 | 0.00 0.01 | 2.00 2.00", "Ga6 | -1.80 2.28 1.89 | 0.09 -0.11 -0.15 | 0.00 0.03 | 2.03 2.00", "Ga7 | 1.58 2.17 1.38 | 0.00 0.00 -0.04 | 0.00 0.03 | 1.97 1.98", "O2 | -1.93 3.73 3.19 | 0.01 -0.03 -0.05 | 0.00 0.00 | -1.34 -1.34"]}, "curves_in_HSE06": {"columns": "x | Q in u½Å | the cell's energy in eV above its own minimum, of C_O–N_O(+3) | of C_O–N_O(+2). Brackets mark a point that the curve leaves out, as one charge's electrons are changing their state there or before it, and a dash one that wasn't obtained.", "points": ["-1.63 | -4.55 | 2.588 | –", "-1.18 | -3.30 | 1.390 | –", "-0.76 | -2.13 | 0.594 | –", "-0.36 | -1.02 | 0.137 | (1.119)", "0.00 | 0.00 | 0.000 | (0.843)", "0.25 | 0.70 | 0.066 | 0.551", "0.50 | 1.40 | 0.265 | 0.264", "0.75 | 2.09 | 0.601 | 0.070", "1.00 | 2.79 | 1.077 | 0.000", "1.36 | 3.80 | 2.019 | 0.163", "1.68 | 4.69 | 3.142 | 0.627", "1.99 | 5.55 | 4.523 | 1.434", "2.29 | 6.38 | 6.198 | 2.648"]}, "host_crystal": {"primitive_cell_Å": ["0.0000 3.0398 0.0000", "-1.3888 0.0000 5.6410", "6.1283 -1.5199 0.0022"], "supercell_matrix": [[-2, -2, -1], [-4, 1, 0], [1, -1, -2]], "nearest_image_Å": 12.6, "means_over_directions_in_r²SCAN": {"optical_permittivity": 3.78, "static_permittivity": 11.0, "mean_longitudinal_optical_phonon_meV": 80}, "masses_of_one_band_and_valley_in_HSE06": {"electron": {"density_of_states": 0.27, "harmonic_mean": 0.27}, "hole": {"density_of_states": 3.7, "harmonic_mean": 3.6}}}, "notes_on_the_results": {"notes_with_values_in_HSE06_unless_they_name_another_method": ["In C_O–N_O(+3), C has left its site.", "This C_O–N_O(+2) lies 0.59 eV above the lowest that was found at that charge, and so is metastable. The level between the two charges' lowest states is at 2.43 eV from the valence band's edge.", "In C_O–N_O(+2), C has left its site."]}, "run_times": ["HSE06 relaxation and search for lower electronic states in our DFT code, 4 runs (170 atoms): 24 to 32 s each on one H100.", "HSE06 in our DFT code: both charges' relaxations, the points of both curves, and the searches for lower electronic states (170 atoms): 168 s on one H100.", "HSE06 relaxation of the perfect supercell, and band edges in the primitive cell, in our DFT code (170 atoms): 19 s on one H200.", "HSE06 electron–phonon couplings with the band edges in our DFT code (170 atoms): 164 s on one H100.", "DD-r²SCAN in our DFT code: both charges' relaxations, the points of both curves, and the searches for lower electronic states (170 atoms): 267 s on one H100.", "DD-r²SCAN relaxation of the perfect supercell, and band edges in the primitive cell, in our DFT code (170 atoms): 17 s on one H200.", "HISS in our DFT code: both charges' relaxations, the points of both curves, and the searches for lower electronic states (170 atoms): 325 s on one H100.", "HISS relaxation of the perfect supercell, and band edges in the primitive cell, in our DFT code (170 atoms): 51 s on one H200.", "r²SCAN in our DFT code: both charges' relaxations, the points of both curves, and the searches for lower electronic states (170 atoms): 1,123 s on 32 vCPUs (AMD EPYC 9755).", "r²SCAN relaxation of the perfect supercell, and band edges in the primitive cell, in our DFT code (170 atoms): 20 s on 32 vCPUs (AMD EPYC)."]}